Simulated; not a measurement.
{"formula": "Mg5NiAg", "space_group": "P4/mmm", "property": "optical response and colour of a metal", "method": {"name": "r²SCAN", "program": "dft", "known_error": "In our tests on 21 metals, its reflectance near 633 nm missed the measured one by 4 percentage points in the median, but by 19 to 28 in copper, TiN and AuAl₂, and in an earlier test by 38 in VN."}, "notes": ["The spectrum is that of independent particles, without local fields or spin–orbit coupling. The free electrons' damping isn't calculated, but taken as 0.1 eV. The transitions between bands are smeared by 0.1 eV, and their lifetimes, which would smooth peaks and dips, are left out.", "A reflectance is a flat surface's at normal incidence, and the colour is that of its mirror reflection in daylight. They and ε are means over polarisations. The film is free-standing and has that mean ε, and the sunlight is AM1.5G. The sphere is far smaller than the wavelength, and a value for a range is a mean over photon energy. The dip is the lowest clear local minimum from 390 to 750 nm, and its place is only rough.", "The lowest plasmon is taken as the first energy at which ε₁ rises through zero with an ε₂ under 2, or under 5 if that zero is sharp. The strongest peak of energy loss can lie far higher. Over 8 eV ε₁ often grazes zero, so the plasmon can be many eV wide, and another zero could have counted. Its energy hasn't been tested against measurement."], "structure": {"cell": {"a": 4.388, "c": 7.008}, "sites": [["Mg", "1a", 0, 0, 0], ["Mg", "4i", 0, 0.5, 0.2936], ["Ni", "1b", 0, 0, 0.5], ["Ag", "1c", 0.5, 0.5, 0]], "relaxed_in": "r²SCAN", "starting_structure": "a calculated one from the Alexandria database"}, "values": {"unscreened_plasma_energy_of_free_electrons_eV": 6.95, "least_unscreened_plasma_energy_over_polarisations_eV": 6.85, "polarisation_of_plasmon_and_onset": "none, as they are those of the mean ε", "lowest_plasmon_eV": 10.77, "interband_onset_eV": null, "reflectance_percent": {"450 nm": 75, "550 nm": 72, "633 nm": 72, "650 nm": 72}, "permittivity_at_633_nm": {"ε1": -16, "ε2": 18}, "dip_in_reflectance": {"wavelength_nm": 740, "reflectance_percent": 68}, "interband_ε2": {"0.5 eV": 55, "0.75 eV": 46, "1 eV": 22, "1.25 eV": 15, "1.5 eV": 14, "2 eV": 17, "3 eV": 6.0, "5 eV": 2.0}, "plasmonic_quality_−ε1/ε2_at_633_nm": 0.88, "colour_CIELAB": {"L*": 88, "a*": 0, "b*": -2, "C*": 2}, "sunlight_absorbed_by_an_opaque_piece_percent": 22, "daylight_through_a_10_nm_film_percent": 23, "width_of_hyperbolic_range_eV": 0.0, "absorption_of_a_small_sphere_in_water_um2_per_um3": {"400 to 700 nm": 13, "700 to 1350 nm": 3.8}, "mean_interband_ε2_from_800_to_2500_nm": 28}, "ground_state": {"method": "r²SCAN", "program": "dft", "energy_above_hull_meV_per_atom": 84, "magnetic_order": "none"}, "notes_on_the_results": {"notes": ["The free electrons' plasma energy is 6.95 eV (6.8 across c and 7.1 along c). With the transitions between bands, the lowest plasmon lies at 10.77 eV, where the mean ε₁ rises through zero and ε₂, with the free electrons' part, is 0.63.", "Up to 8 eV, the mean ε₂ of the transitions between bands has a local peak of 20 at 1.8 eV. It is already over 1 at 0.3 eV, the lowest energy that is looked at, so no onset is given. A clear window, in which it stays under 1 just above the plasmon, is looked for only where the plasmon lies under 5 eV.", "At 633 nm, depending on the polarisation, it reflects 74% across c and 68% along c, a contrast of 6 points.", "The absorption of a small sphere of it in water has no strong, clear peak between 0.5 and 5 eV, but rises to 242 μm² per μm³ by 5 eV. The sphere's plasmon needs ε₁ near −3.5 and a small ε₂."]}, "run_times": {"this_property": ["r²SCAN single point with independent-particle optics (7 atoms, 432 k-points, 91 bands, k·p interpolation between the k-points): 57 s on 4 vCPUs (AMD EPYC)."]}}